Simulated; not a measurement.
{"series": "Capture at the (+2/+1) level of W on a cation's site, in several hosts", "what_changes": "the host", "about": "These values are gathered from the members' own records, and the series may have further members that aren't given here. A pair of members is compared in the methods that have both. The methods disagree on it if two put it in opposite orders, each by more than any stated margin, and it's otherwise too close to tell if one is within that margin. Signs are counted likewise. A percentage is null where the mean size is within the margin. Agreement between methods doesn't show that they're right.", "quantities": [{"quantity": "the level above the valence band, in eV", "methods_and_checks": ["DFT, in supercells of 120 to 224 sites, with the screened hybrid HSE06, r²SCAN with 1/ε∞ of exact exchange (DD-r²SCAN), the middle-range hybrid HISS and plain r²SCAN. Each has its own band edges and its own curves, along the line between the two charges' minima. A small v is a vacancy. HSE06's levels passed their lab check, missing 55 measured ones, mostly in Si, Ge and GaN, by 0.13 eV on average (10% of the gap), while HISS's and r²SCAN's failed it. HSE06's differences within a host missed by 0.14 eV, nearly their own mean size, its only three in oxides were about 0.4 eV too shallow, and no gate oxide or silicon nitride was checked."], "members": [{"member": "W_Cd in zinc-blende CdTe", "HSE06": 0.76, "DD-r²SCAN": 0.87, "HISS": 0.75}, {"member": "W_Sn in rutile SnO₂", "HSE06": 2.03, "DD-r²SCAN": 2.45, "HISS": 2.45}, {"member": "W_In in crystalline InGaZnO₄, with Ga and Zn ordered in rows", "note": "It lies on site 1 of In's 2 kinds (6 O at a mean 2.19 Å in the crystal).", "HSE06": 2.62, "DD-r²SCAN": 3.06, "HISS": 3.03, "r²SCAN": 1.79}, {"member": "W_Ga in wurtzite GaN", "HSE06": 1.91, "DD-r²SCAN": 2.03, "HISS": 2.13, "r²SCAN": 1.42}, {"member": "W_Ti in tetragonal SrTiO₃", "note": "Its own record has further notes. It's outside the gap in r²SCAN.", "HSE06": 3.3, "DD-r²SCAN": 3.46, "HISS": 3.69, "r²SCAN": 2.41}, {"member": "W_Ti in rutile TiO₂", "note": "Its own record has further notes.", "HSE06": 3.06, "DD-r²SCAN": 3.06, "HISS": 3.39}, {"member": "W_Ge in rutile GeO₂", "HSE06": 1.51, "DD-r²SCAN": 1.96, "HISS": 1.95, "r²SCAN": 0.76}, {"member": "W_Ga in β-Ga₂O₃", "note": "It lies on site 2 of Ga's 2 kinds (6 O at a mean 2.00 Å in the crystal). Its own record has further notes.", "HSE06": 2.99, "DD-r²SCAN": 3.51, "HISS": 3.44}, {"member": "W_Zr in monoclinic ZrO₂", "HSE06": 2.96, "DD-r²SCAN": 3.23, "HISS": 3.28, "r²SCAN": 2.37}, {"member": "W_Al in wurtzite AlN", "DD-r²SCAN": 2.63, "HISS": 2.6}, {"member": "W_Hf in Hf₀.₅Zr₀.₅O₂ in hafnia's polar orthorhombic form, with Hf and Zr in alternate (001) planes", "HSE06": 3.06, "DD-r²SCAN": 3.34, "HISS": 3.41, "r²SCAN": 2.45}, {"member": "W_Hf in monoclinic HfO₂", "HSE06": 2.8, "DD-r²SCAN": 3.12, "HISS": 3.12, "r²SCAN": 2.21}, {"member": "W_Hf in polar orthorhombic HfO₂", "HSE06": 3.0, "DD-r²SCAN": 3.3, "HISS": 3.35, "r²SCAN": 2.39}, {"member": "W_Al in α-Al₂O₃", "note": "Its own record has further notes. ", "HSE06": 3.16, "DD-r²SCAN": 3.97, "HISS": 3.62, "r²SCAN": 2.48}]}, {"quantity": "the mean of the two charges' relaxation energies, in eV", "methods_and_checks": ["DFT, in supercells of 120 to 224 sites, with the screened hybrid HSE06, r²SCAN with 1/ε∞ of exact exchange (DD-r²SCAN), the middle-range hybrid HISS and plain r²SCAN. Each has its own band edges and its own curves, along the line between the two charges' minima. A small v is a vacancy. These missed their lab check: 20 in HSE06, mostly in GaN, were too large by 0.17 eV on average (53% of their mean), as an offset and not a factor, though changes within a host were good to 28%."], "members": [{"member": "W_Cd in zinc-blende CdTe", "HSE06": 0.33, "DD-r²SCAN": 0.33, "HISS": 0.37}, {"member": "W_Sn in rutile SnO₂", "HSE06": 0.87, "HISS": 0.99}, {"member": "W_In in crystalline InGaZnO₄, with Ga and Zn ordered in rows", "note": "It lies on site 1 of In's 2 kinds (6 O at a mean 2.19 Å in the crystal). HSE06's and r²SCAN's rest on an extended curve.", "HSE06": 0.93, "DD-r²SCAN": 1.01, "HISS": 1.08}, {"member": "W_Ga in wurtzite GaN"}, {"member": "W_Ti in tetragonal SrTiO₃", "note": "Its own record has further notes. HSE06's, DD-r²SCAN's and HISS's rest on an extended curve.", "HSE06": 0.7, "HISS": 0.98, "r²SCAN": 0.37}, {"member": "W_Ti in rutile TiO₂", "note": "Its own record has further notes. HSE06's, DD-r²SCAN's and HISS's rest on an extended curve.", "DD-r²SCAN": 0.97, "HISS": 1.12}, {"member": "W_Ge in rutile GeO₂", "HSE06": 0.87, "DD-r²SCAN": 0.93, "HISS": 0.96}, {"member": "W_Ga in β-Ga₂O₃", "note": "It lies on site 2 of Ga's 2 kinds (6 O at a mean 2.00 Å in the crystal). Its own record has further notes. r²SCAN's rests on an extended curve.", "HSE06": 1.01, "DD-r²SCAN": 1.08, "r²SCAN": 0.93}, {"member": "W_Zr in monoclinic ZrO₂", "r²SCAN": 0.81}, {"member": "W_Al in wurtzite AlN", "DD-r²SCAN": 0.83, "HISS": 0.87, "r²SCAN": 0.75}, {"member": "W_Hf in Hf₀.₅Zr₀.₅O₂ in hafnia's polar orthorhombic form, with Hf and Zr in alternate (001) planes", "HSE06": 0.96, "HISS": 1.06}, {"member": "W_Hf in monoclinic HfO₂", "DD-r²SCAN": 0.96, "r²SCAN": 0.85}, {"member": "W_Hf in polar orthorhombic HfO₂", "HSE06": 0.97, "DD-r²SCAN": 1.01, "HISS": 1.06, "r²SCAN": 0.89}, {"member": "W_Al in α-Al₂O₃", "note": "Its own record has further notes. ", "r²SCAN": 1.15}]}, {"quantity": "the classical barrier to capturing an electron, in eV, where the level is in the gap and the curves give one under 2.5", "methods_and_checks": ["DFT, in supercells of 120 to 224 sites, with the screened hybrid HSE06, r²SCAN with 1/ε∞ of exact exchange (DD-r²SCAN), the middle-range hybrid HISS and plain r²SCAN. Each has its own band edges and its own curves, along the line between the two charges' minima. A small v is a vacancy. These missed their lab check: half of 16 in HSE06 were 0.12 to 2.3 eV where the measured activation energy is under 0.09, so a high one doesn't show that the real capture is slow."], "members": [{"member": "W_Cd in zinc-blende CdTe", "note": "HSE06's, DD-r²SCAN's, HISS's and r²SCAN's rest on an extended curve.", "r²SCAN": 0.07}, {"member": "W_Sn in rutile SnO₂", "HSE06": 0.0, "r²SCAN": 0.03}, {"member": "W_In in crystalline InGaZnO₄, with Ga and Zn ordered in rows", "note": "It lies on site 1 of In's 2 kinds (6 O at a mean 2.19 Å in the crystal). r²SCAN's rests on an extended curve.", "HSE06": 0.08, "DD-r²SCAN": 0.0, "HISS": 0.0}, {"member": "W_Ga in wurtzite GaN", "r²SCAN": 0.07}, {"member": "W_Ti in tetragonal SrTiO₃", "note": "Its own record has further notes. DD-r²SCAN's rests on an extended curve.", "DD-r²SCAN": 0.04, "HISS": 0.09}, {"member": "W_Ti in rutile TiO₂", "note": "Its own record has further notes. HSE06's, DD-r²SCAN's and HISS's rest on an extended curve.", "DD-r²SCAN": 0.07, "HISS": 0.03}, {"member": "W_Ge in rutile GeO₂"}, {"member": "W_Ga in β-Ga₂O₃", "note": "It lies on site 2 of Ga's 2 kinds (6 O at a mean 2.00 Å in the crystal). Its own record has further notes. HSE06's, DD-r²SCAN's, HISS's and r²SCAN's rest on an extended curve.", "HSE06": 0.01, "r²SCAN": 0.01}, {"member": "W_Zr in monoclinic ZrO₂", "note": "r²SCAN's rests on an extended curve."}, {"member": "W_Al in wurtzite AlN", "note": "HSE06's is over 2.5."}, {"member": "W_Hf in Hf₀.₅Zr₀.₅O₂ in hafnia's polar orthorhombic form, with Hf and Zr in alternate (001) planes", "note": "DD-r²SCAN's, HISS's and r²SCAN's rest on an extended curve."}, {"member": "W_Hf in monoclinic HfO₂", "note": "HSE06's rests on an extended curve."}, {"member": "W_Hf in polar orthorhombic HfO₂", "note": "HSE06's, DD-r²SCAN's and HISS's rest on an extended curve."}, {"member": "W_Al in α-Al₂O₃", "note": "Its own record has further notes. HSE06's is over 2.5."}]}, {"quantity": "the classical barrier to capturing a hole, in eV, where the level is in the gap and the curves give one under 2.5", "methods_and_checks": ["DFT, in supercells of 120 to 224 sites, with the screened hybrid HSE06, r²SCAN with 1/ε∞ of exact exchange (DD-r²SCAN), the middle-range hybrid HISS and plain r²SCAN. Each has its own band edges and its own curves, along the line between the two charges' minima. A small v is a vacancy. These missed their lab check: half of 16 in HSE06 were 0.12 to 2.3 eV where the measured activation energy is under 0.09, so a high one doesn't show that the real capture is slow."], "members": [{"member": "W_Cd in zinc-blende CdTe"}, {"member": "W_Sn in rutile SnO₂", "r²SCAN": 0.09}, {"member": "W_In in crystalline InGaZnO₄, with Ga and Zn ordered in rows", "note": "It lies on site 1 of In's 2 kinds (6 O at a mean 2.19 Å in the crystal). DD-r²SCAN's and HISS's rest on an extended curve."}, {"member": "W_Ga in wurtzite GaN", "note": "HSE06's, DD-r²SCAN's, HISS's and r²SCAN's rest on an extended curve."}, {"member": "W_Ti in tetragonal SrTiO₃", "note": "Its own record has further notes."}, {"member": "W_Ti in rutile TiO₂", "note": "Its own record has further notes."}, {"member": "W_Ge in rutile GeO₂", "r²SCAN": 0.0}, {"member": "W_Ga in β-Ga₂O₃", "note": "It lies on site 2 of Ga's 2 kinds (6 O at a mean 2.00 Å in the crystal). Its own record has further notes. HSE06's, DD-r²SCAN's and HISS's rest on an extended curve."}, {"member": "W_Zr in monoclinic ZrO₂"}, {"member": "W_Al in wurtzite AlN", "note": "HSE06's, DD-r²SCAN's, HISS's and r²SCAN's rest on an extended curve."}, {"member": "W_Hf in Hf₀.₅Zr₀.₅O₂ in hafnia's polar orthorhombic form, with Hf and Zr in alternate (001) planes"}, {"member": "W_Hf in monoclinic HfO₂"}, {"member": "W_Hf in polar orthorhombic HfO₂"}, {"member": "W_Al in α-Al₂O₃", "note": "Its own record has further notes. HSE06's, DD-r²SCAN's, HISS's and r²SCAN's rest on an extended curve."}]}]}